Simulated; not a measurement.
{"property": "core-level binding energies and their shifts (XPS)", "surface": "amorphous HfO₂ with 6.7 OH per nm²", "species": "What this step leaves on the surface.", "step": "First ligand exchange, on amorphous HfO₂ with 6.7 OH per nm²: Hf(NMe₂)₄ binds at O–H and loses NMe₂ as HNMe₂", "equation": "O–H* + Hf(NMe₂)₄ → O–Hf(NMe₂)₃* + HNMe₂", "notation": "A star marks what is bound to the surface. NMe₂ is dimethylamido.", "molecules": ["Hf(NMe₂)₄, tetrakis(dimethylamido)hafnium (TDMAH)", "HNMe₂, dimethylamine"], "structure_from": "r²SCAN+rVV10 in our DFT code relaxed it, after a search with a learned potential. In that functional the step's energy is -2.44 eV, where a negative one is downhill. That doesn't show that the step occurs, and the product may have lower forms.", "series": ["Core levels after a step on several surfaces: Hf(NMe₂)₄ binds at X–H and loses NMe₂ as HNMe₂, changing the surface", "Core levels after a step on amorphous HfO₂ with 6.7 OH per nm²: M(NMe₂)₄ binds at O–H and loses NMe₂ as HNMe₂, changing the central atom M", "Core levels after a step on amorphous HfO₂ with 6.7 OH per nm²: HfL₄ binds at O–H and loses L as HL, changing the ligand L"], "slab": "The slab was cut from a glass that the learned potential PET-MAD-S 1.6 quenched from the melt, and that r²SCAN+rVV10 relaxed to zero stress. Its lower part is held, and carries three split water molecules. That potential placed the water, and annealed the slab, and r²SCAN+rVV10 then chose among several forms. Here its cell has 63 O, 29 Hf, 31 H, 6 C and 3 N in all, on 1.19 nm², which makes 0.84 of the added species per nm². This is one patch of 1.2 nm² of one glass, whose sites differ from each other and from other patches'.", "definition": "A binding energy is the energy that takes one electron out of that atom's core shell, with the other electrons relaxed and the nuclei held, as in the main line of an X-ray photoelectron spectrum (XPS). It counts from the clean face's vacuum level, with the substrate's own lines held where they are on the clean face, as spectra are aligned in practice. A measured spectrum counts from the sample's Fermi level, and so lies several eV lower, so it's the distances between the lines here, the substrate's included, that compare with one. A shift is this line less the other, so that a positive one is a higher binding energy. Its initial-state part is the change in the depth of the shell's Kohn–Sham level without a hole, and its final-state part is the rest, which is negative where the hole is better screened. Satellites, multiplets and vibrations are left out.", "method": "Plane-wave PAW DFT in VASP 6.6.1, in r²SCAN, HSE06 and PBEsol, all on that one structure, with a cutoff of 450 eV, real-space projectors, Gaussian smearing of 0.05 eV, the Γ point, and the Coulomb kernel cut off across the vacuum. The PAW files are O, Hf_sv_GW, H, C and N_GW. Each energy is the difference of two self-consistent total energies, with and without the hole (ΔSCF). The hole is spherical and has no spin, and the rest of the core is frozen. The runs have no spin. The electron leaves the slab. Our own classical correction turns the thin slab, with a hole in every cell, into a thick solid with one hole. It treats the hole as a charge in a layered dielectric (after Komsa and Pasquarello, Phys. Rev. Lett. 110, 095505, 2013), whose permittivity is the slab's own answer to a field in r²SCAN. With a hole the bands' fillings are held, with few or no empty bands, so VASP's warnings of too few bands and of their order are expected. The energy is minimised until a step gains under 3 meV, or for at most 16 steps (twice, if those still gain over 30), in PBEsol from the ground state's orbitals, and then in each other functional from the last one's. That aims at the state which grows out of the ground state, though where the hole pulls an empty level down, electrons can drift into it. Charges are Bader's, from critic2, and count the hole's own. They're only a rough guide to a shift, since a hole makes its atom's basin swell, and the border between two atoms of one element moves easily. So a species' gain of Bader electrons overstates what the hole draws from the slab, most of all where its atom is bonded to the surface. A bond here is a distance within about 0.4 Å of the sum of two covalent radii.", "scale": "The calculation gives only differences, so each functional is made to match one measured line of each element, which no shift depends on: Hf 4f7/2 at 14.2 eV from the Fermi level in hafnium (as given by the X-Ray Data Booklet), with HSE06 made to match r²SCAN on HfCl4 gas instead; N 1s at 405.52 eV in NH3 gas (as given by Jana and Herbert, 2023); C 1s at 290.84 eV in CH4 gas (as given by Wang and Chong, 2025); O 1s at 539.9 eV in H2O gas (as given by Ozaki et al., 2016). ", "known_errors": "Our lab check was on OH, water and small molecules on oxides, half of them on TiO₂. r²SCAN missed 14 measured shifts between two lines of one element in one sample by 0.30 eV on average, or 11% of their mean size (HSE06 by 0.31 eV and PBEsol by 0.29 eV), and by 1.1 at most, and had the right sign in 14 of the 14 of 0.2 eV or more. It missed 4 distances between lines of unlike elements by 0.34 eV on average, or 0.16% (HSE06 by 0.26 eV and PBEsol by 0.53 eV), and by 0.5 at most. That met our own marks. It had no case like this one, with such a species on this sort of substrate, so these values' errors may be larger. A transition metal's own line in a compound is less sure: r²SCAN missed 6 measured shifts of Ti, Cr, Fe and Co between gases by 0.45 eV on average, or 18% (HSE06 by 0.30 eV). The scale of Hf is set in a metallic crystal, and carries over to other materials less well. On such scales r²SCAN's binding energies of gases were off from measurements by -0.1 to +0.1 eV for Sn, -1.2 to -0.3 eV for Ti, -1.1 to -0.3 eV for Cr, +0.3 to +0.4 eV for Fe and +0.2 to +0.9 eV for Co (at most 0.3%), and no other element was tested. A distance between such a line and another element's has that error too, and shifts between like compounds should be surer. On the molecules by which we chose the PAW files, r²SCAN's shifts differed on average from those of all-electron PySCF, whose whole core relaxes, by 0.04 eV for Hf (2%; 3 molecules; 0.25 eV in the final-state part alone), 0.04 eV for N (1%; 8 molecules; 0.02 eV in the final-state part alone), 0.05 eV for C (1%; 10 molecules; 0.03 eV in the final-state part alone) and 0.03 eV for O (2%; 8 molecules; 0.05 eV in the final-state part alone). In tests on a few insulators and semiconductors, a line moved by 0.03 eV on average and 0.16 at most with the holes twice as far apart, at the same coverage (21 holes, in PBEsol); by 0.03 eV on average and 0.10 at most with a thicker slab (9 holes, in PBEsol); by 0.01 eV on average and 0.08 at most with a finer k-mesh (15 holes, in PBEsol); by 0.03 eV on average and 0.13 at most with a cutoff of 600 eV and exact projectors (9 holes, in r²SCAN). Between our thin slabs of one compound, the distance of the substrate's own lines from each other varies by up to about 0.4 eV (0.7 in SrTiO₃). No shift of a surface species from a free molecule was checked against measurements, and such a one also has the error of the face's vacuum level. The lines are for this coverage, and include the field of the species in the other cells. In three PBEsol tests outside metals, a quarter of the coverage moved a line by 0.14 to 0.37 eV, or 14 to 27% of the species' change to the vacuum level. A line also depends on its structure: bonds 0.02 Å shorter moved one molecule's Hf 4f by 0.22 eV.", "doubts_on_the_structure": ["Each line's atom is described by its bonds in the structure that was used."], "substrate": {"about": "Its own lines are of a hole on one atom near the clean slab's middle, which is only 6 Å under its outermost atoms, moved by their initial-state shifts to the mean of that element's atoms there.", "binding_energy_eV": {"Hf 4f7/2": {"r²SCAN": 20.53, "HSE06": 20.5, "PBEsol": 20.19}, "O 1s": {"r²SCAN": 534.35, "HSE06": 534.35, "PBEsol": 534.51}}, "standard_deviation_of_those_atoms'_levels_in_r²SCAN_eV": {"Hf": 0.2, "O": 0.3}, "electronic_permittivity_in_the_slab's_middle_in_r²SCAN": 4.4, "change_of_the_vacuum_level_from_the_clean_face's_in_r²SCAN_eV": -0.01}, "lines": [{"line": "Hf 4f7/2", "atom": "Hf1", "which_is": "Hf in C6H18HfN3, bonded to 3 N, and to 2 O of the surface", "atoms_like_it_with_itself": 1, "bond_lengths_ang": {"N": [2.04, 2.15, 2.25], "surface O": [1.88, 2.22]}, "height_over_the_clean_face's_outermost_heavy_atom_ang": 0.2, "binding_energy_eV": {"r²SCAN": 19.99, "HSE06": 19.98, "PBEsol": 19.68}, "shifts": [{"from": "the substrate's own line", "eV": {"r²SCAN": -0.54, "HSE06": -0.52, "PBEsol": -0.51}, "initial-state_part_in_r²SCAN_eV": -0.67, "final-state_part_in_r²SCAN_eV": 0.13}, {"from": "free Hf(NMe2)4's Hf bonded to 4 N", "eV": {"r²SCAN": -0.21, "HSE06": -0.21, "PBEsol": -0.24}, "initial-state_part_in_r²SCAN_eV": 0.54, "final-state_part_in_r²SCAN_eV": -0.75}], "in_r²SCAN": {"bader_charge_without_and_with_the_hole_e": [2.44, 2.5], "species'_gain_of_bader_electrons_with_the_hole": 0.36, "correction_for_the_hole's_images_already_included_eV": 3.03}}, {"line": "N 1s", "atom": "N2", "which_is": "N in C6H18HfN3, bonded to 2 C and Hf, and to Hf of the surface", "atoms_like_it_with_itself": 1, "bond_lengths_ang": {"C": [1.46, 1.47], "Hf": [2.25], "surface Hf": [2.29]}, "height_over_the_clean_face's_outermost_heavy_atom_ang": -0.8, "binding_energy_eV": {"r²SCAN": 402.36, "HSE06": 402.46, "PBEsol": 402.49}, "shifts": [{"from": "free Hf(NMe2)4's N bonded to 2 C and Hf", "eV": {"r²SCAN": -0.6, "HSE06": -0.54, "PBEsol": -0.64}, "initial-state_part_in_r²SCAN_eV": 0.34, "final-state_part_in_r²SCAN_eV": -0.94}], "in_r²SCAN": {"bader_charge_without_and_with_the_hole_e": [-1.3, -1.22], "species'_gain_of_bader_electrons_with_the_hole": 0.2, "correction_for_the_hole's_images_already_included_eV": 2.89}}, {"line": "C 1s", "atom": "C3", "which_is": "C in C6H18HfN3, bonded to 3 H and N", "atoms_like_it_with_itself": 6, "bond_lengths_ang": {"H": [1.09, 1.1, 1.1], "N": [1.45]}, "height_over_the_clean_face's_outermost_heavy_atom_ang": 3.0, "binding_energy_eV": {"r²SCAN": 290.19, "HSE06": 290.23, "PBEsol": 290.16}, "shifts": [{"from": "free Hf(NMe2)4's C bonded to 3 H and N (the mean of 8 such atoms, at 290.92 eV in r²SCAN, which lie from 290.85 to 290.98)", "eV": {"r²SCAN": -0.72, "HSE06": -0.7, "PBEsol": -0.73}, "initial-state_part_in_r²SCAN_eV": -0.01, "final-state_part_in_r²SCAN_eV": -0.71}], "in_r²SCAN": {"bader_charge_without_and_with_the_hole_e": [0.39, -0.74], "species'_gain_of_bader_electrons_with_the_hole": 0.15, "range_of_the_like_atoms'_initial-state_shifts_from_this_one_eV": [-0.19, 0.17], "correction_for_the_hole's_images_already_included_eV": 3.34}}, {"line": "N 1s", "atom": "N4", "which_is": "N in C6H18HfN3, bonded to 2 C and Hf", "atoms_like_it_with_itself": 2, "bond_lengths_ang": {"C": [1.45, 1.46], "Hf": [2.15]}, "hydrogen_bonds": ["accepted from O, 1.73 Å from the H"], "height_over_the_clean_face's_outermost_heavy_atom_ang": 0.7, "binding_energy_eV": {"r²SCAN": 402.06, "HSE06": 402.12, "PBEsol": 402.24}, "shifts": [{"from": "free Hf(NMe2)4's N bonded to 2 C and Hf", "eV": {"r²SCAN": -0.9, "HSE06": -0.88, "PBEsol": -0.89}, "initial-state_part_in_r²SCAN_eV": -0.04, "final-state_part_in_r²SCAN_eV": -0.86}], "in_r²SCAN": {"bader_charge_without_and_with_the_hole_e": [-1.28, -1.2], "species'_gain_of_bader_electrons_with_the_hole": 0.19, "correction_for_the_hole's_images_already_included_eV": 3.06}}, {"line": "O 1s", "atom": "O5", "which_is": "surface O bonded to H and Hf, and to Hf of the species", "atoms_like_it_with_itself": 1, "bond_lengths_ang": {"H": [0.97], "Hf": [2.3], "species Hf": [2.22]}, "hydrogen_bonds": ["accepted from O, 1.84 Å from the H"], "height_over_the_clean_face's_outermost_heavy_atom_ang": -1.7, "binding_energy_eV": {"r²SCAN": 536.29, "HSE06": 536.29, "PBEsol": 536.26}, "shifts": [{"from": "the substrate's own line", "eV": {"r²SCAN": 1.94, "HSE06": 1.94, "PBEsol": 1.75}, "initial-state_part_in_r²SCAN_eV": 1.05, "final-state_part_in_r²SCAN_eV": 0.89}], "in_r²SCAN": {"bader_charge_without_and_with_the_hole_e": [-1.32, -0.83], "correction_for_the_hole's_images_already_included_eV": 2.8}}, {"line": "Hf 4f7/2", "atom": "Hf6", "which_is": "surface Hf bonded to 6 O, and to N of the species", "atoms_like_it_with_itself": 1, "bond_lengths_ang": {"O": [2.06, 2.12, 2.13, 2.17, 2.27, 2.3], "species N": [2.29]}, "height_over_the_clean_face's_outermost_heavy_atom_ang": -3.0, "binding_energy_eV": {"r²SCAN": 21.04, "HSE06": 21.06, "PBEsol": 20.66}, "shifts": [{"from": "the substrate's own line", "eV": {"r²SCAN": 0.52, "HSE06": 0.56, "PBEsol": 0.47}, "initial-state_part_in_r²SCAN_eV": 0.53, "final-state_part_in_r²SCAN_eV": -0.01}], "in_r²SCAN": {"bader_charge_without_and_with_the_hole_e": [2.66, 2.78], "correction_for_the_hole's_images_already_included_eV": 2.66}}, {"line": "O 1s", "atom": "O7", "which_is": "surface O bonded to Hf, and to Hf of the species", "atoms_like_it_with_itself": 1, "bond_lengths_ang": {"Hf": [2.03], "species Hf": [1.88]}, "height_over_the_clean_face's_outermost_heavy_atom_ang": 0.0, "binding_energy_eV": {"r²SCAN": 534.47, "HSE06": 534.45, "PBEsol": 534.61}, "shifts": [{"from": "the substrate's own line", "eV": {"r²SCAN": 0.12, "HSE06": 0.1, "PBEsol": 0.1}, "initial-state_part_in_r²SCAN_eV": -0.08, "final-state_part_in_r²SCAN_eV": 0.2}], "in_r²SCAN": {"bader_charge_without_and_with_the_hole_e": [-1.22, -0.72], "correction_for_the_hole's_images_already_included_eV": 2.94}}], "agreement_of_the_functionals": {"shifts_whose_sign_they_agree_on": 7, "shifts_whose_sign_they_disagree_on": 0, "other_shifts_within_0.1_eV_of_zero_in_one_or_more": 1, "their_mean_span": "0.06 eV, or 9% of the shifts' mean size"}, "clean_face's_top_atoms'_binding_energies_in_r²SCAN_eV": ["O bonded to H and 2 Hf, 2.6 Å deep: 535.39", "O bonded to H and 2 Hf, 1.3 Å deep: 536.52", "Hf bonded to 6 O, 3.3 Å deep: 20.79", "O bonded to H and Hf, 1.5 Å deep: 535.20", "Hf bonded to 7 O, 3.3 Å deep: 20.74", "O bonded to 3 Hf, 3.4 Å deep: 534.43", "O bonded to 4 Hf, 3.5 Å deep: 533.94", "O bonded to 4 Hf, 3.2 Å deep: 534.44"], "structure": {"about": "In Å, with z along the outward normal. The atoms with lines are numbered, and the rest of the species and the slab's nearest atoms follow.", "cell_ang": [[11.045, 0.0, 0.0], [-0.301, 10.819, 0.0], [0.0, 0.0, 27.0]], "atoms": ["Hf1 0.00 0.00 0.00", "N2 2.00 -0.32 -0.98", "C3 0.92 -1.06 2.80", "N4 -1.76 1.14 0.45", "O5 0.07 1.12 -1.92", "Hf6 1.54 -0.08 -3.22", "O7 -0.86 -1.66 -0.20", "C 1.14 1.31 2.49", "N 0.76 0.05 1.89", "H 2.20 1.32 2.81", "H 1.01 2.14 1.78", "H 0.54 1.54 3.38", "H 0.60 -1.99 2.34", "H 0.33 -0.92 3.72", "H 1.97 -1.18 3.12", "C 2.59 -1.61 -0.63", "C 2.88 0.75 -0.49", "H 1.97 -2.43 -1.02", "H 2.68 -1.73 0.46", "H 3.60 -1.71 -1.05", "H 2.47 1.74 -0.75", "H 2.99 0.70 0.60", "H 3.88 0.69 -0.94", "C -2.51 0.52 1.54", "C -1.83 2.57 0.61", "H -2.50 -0.57 1.46", "H -2.10 0.78 2.53", "H -3.57 0.84 1.53", "H -1.26 3.08 -0.18", "H -2.87 2.94 0.56", "H -1.43 2.90 1.58", "H -0.81 1.20 -2.32", "H -2.56 0.31 -0.85", "H 0.52 -7.86 -1.82", "Hf -1.73 -2.22 -1.95", "O 3.59 0.04 -3.19", "H -3.02 -7.01 -1.27", "O 0.86 0.06 -5.22", "O -0.06 -1.45 -2.87", "O 2.02 1.95 -3.80", "H -0.48 -3.88 -0.26", "O 2.37 -2.08 -3.90", "H -0.12 -1.86 -3.80", "O -2.47 -6.98 -2.06", "O 0.67 -6.91 -2.00", "O -0.89 -4.10 -1.10", "O -2.82 -0.32 -1.60", "O 5.89 -1.75 -2.90", "O 6.14 1.80 -2.87", "Hf 4.32 -1.64 -4.15", "Hf 4.28 1.80 -3.98", "H -4.26 -2.62 -1.11", "Hf -0.96 -5.50 -2.63", "Hf 1.48 1.86 -5.95", "O -3.59 -3.21 -1.48"]}, "run_times": ["the ground state of a slab in VASP, in PBEsol and then r²SCAN and then HSE06, with its answer to a field (132 atoms): 3,595 s on 16 vCPUs (AMD EPYC).", "a core hole of a slab in VASP, in PBEsol and then r²SCAN and then HSE06, 7 runs (132 atoms): 1,210 to 2,357 s each on 16 vCPUs (AMD EPYC, Intel Xeon)."]}